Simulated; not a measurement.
{"formula": "Sr4RhPt", "space_group": "C2/c", "property": "plasma frequency and Fermi velocity", "method": {"name": "r²SCAN", "program": "The DFT code and BoltzTraP2 26.3.1", "known_error": "In our tests on 28 metals, its plasma frequencies missed the measured ones by 13% in the median and were mostly too high, most of all in the magnets Fe and FeSn, at 1.7 and 2.6 times the measured."}, "notes": ["BoltzTraP2 interpolated the bands from 1109 irreducible k-points. The sums over the Fermi surface are at 300 K, without spin–orbit coupling. The plasma frequency is Drude's, unscreened. All electrons are taken to have one mean free path λ, which isn't calculated. Correlations that make electrons heavier are left out."], "values": {"plasma_frequency_eV": 2.27, "rms_fermi_velocity_1e5_m_per_s": 3.81, "resistivity_times_mean_free_path_1e-16_ohm_m2": 38.6, "lowest_plasma_frequency_eV": 1.78, "highest_plasma_frequency_eV": 2.87, "resistivity_times_mean_free_path_along_best_axis_1e-16_ohm_m2": 25.6, "resistivity_times_mean_free_path_along_worst_axis_1e-16_ohm_m2": 59.7}, "structure": {"cell": {"a": 9.725, "b": 14.177, "c": 6.886, "beta": 125.07}, "sites": [["Sr", "8f", 0.1287, 0.1775, 0.0964], ["Sr", "8f", 0.2011, 0.4434, 0.2594], ["Rh", "4e", 0, 0.0024, 0.25], ["Pt", "4e", 0, 0.6358, 0.25]], "relaxed_in": "r²SCAN", "starting_structure": "a calculated one from the Alexandria database"}, "ground_state": {"method": "r²SCAN", "program": "dft", "energy_above_hull_meV_per_atom": 11, "magnetic_order": "none"}, "notes_on_the_results": {"notes": ["The plasma frequency is 2.87 eV at 11° from c, 2.02 at 11° from the normal to the bc plane and 1.78 along b, with a root mean square of 2.27. On their own k-mesh, these sums have 0.44 states per eV and atom at the Fermi level.", "The resistivity times λ is 25.6 × 10⁻¹⁶ Ω m² at 13° from c, 45.6 at 13° from the normal to the bc plane and 59.7 along b, with a harmonic mean of 38.6."]}, "run_times": {"this_property": ["r²SCAN single point with band energies, 7 runs (12 atoms, 120 k-points): from 17 s (bands at 69 k-points) to 56 s (bands at 1,109 k-points) on 16 vCPUs (AMD EPYC), summing to 3.5 min.", "BoltzTraP2, band interpolation and Boltzmann transport, 4 runs (12 atoms, 7 bands): from 2 s (446 irreducible k-points) to 5 s (1,109 irreducible k-points) on 4 vCPUs (AMD EPYC), summing to 13 s.", "Together these used 57 vCPU-minutes."]}}